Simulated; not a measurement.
{"fragment": "Pt(CH3)2(CO)2", "formula": "PtC4H6O2", "covered_by": "I*, 9 in the cell, or 5.7 a nm²", "face": "PtSi(011)", "about": "Part of a network of reactions for the thermal atomic layer deposition of PtSi on itself. The slab was cut from the crystal at rev-vdW-DF2's lattice (a = 5.657, b = 3.626, c = 5.967 Å), and is 8.2 Å thick, with its lowest 50% of atoms held and Si outermost. In rev-vdW-DF2 it had the lowest surface energy of 37 endings of 9 low-index faces that aren't polar, each in its smallest cell, at chemical potentials midway between those of the film's equilibria with its two neighbouring solids. In rev-vdW-DF2's tests of this slab with Cl, CO and an adatom, a finer k-mesh than the energies' moved an energy of adsorption by up to 0.02 eV (1.4%), and more held layers by 0.11 eV (9.7%), where the percentages are of those energies' mean size.", "method": "Plane-wave PAW DFT in our DFT code. rev-vdW-DF2 made the structures and vibrations, from starts that learned potentials proposed, and r²SCAN+rVV10, optB88-vdW and RPBE are single points on those structures. optB88-vdW is close kin to rev-vdW-DF2, so their agreement shows little. RPBE has no dispersion, so it binds large fragments too weakly, to the slab and to each other. A star marks what is adsorbed. Energies are electronic, with no zero-point energy unless they say so. PET-MAD ran with D3 dispersion. The slab is Pt48Si48, with its lowest 48 atoms held, in a cell of 1.58 nm² by 27.5 Å, with a dipole correction. Its k-mesh is 2×2 shifted for structures and 2×2 shifted for energies, which are extrapolated from a Gaussian smearing of 0.2 eV. Each energy had a search for lower electronic states. rev-vdW-DF2's also tested for a magnet, and the other methods have spin only where it found one. In a bond or a structure the slab's atoms are marked (s) and the layer's (l), and z is from the slab's highest atom under the layer alone. Atoms count as bonded within 1.22 times the sum of their covalent radii plus 0.1 Å, and hollows of different stacking aren't told apart. Wavenumbers are with the slab held still, so by the reduced mass the stretch of a bond to one of its atoms is too low, by up to about half where that atom is much the lighter. The layer is held still too, so the stretch of a heavy atom's bond to one of its light atoms can be several times too low. The layer's copies are spectators, and whatever the equation names is added to them. Every structure has that same count, which stay whole on the slab but are arranged anew, and its energy is taken against the layer alone, as its own search arranged it, which needn't be the lowest way. What is added can squeeze the spectators into the rest of a small cell, which can cost more than on a wide face at this coverage. Only a metal atom that is added, bare or in a complex, may bond to spectators, and not if one of its ligands is their like. Any other bond to one counts as another species, and so as another step. Whether such a layer would form, or last at a process's temperature, isn't tested here.", "the_layer_alone_in_rev-vdW-DF2": {"copies_by_their_bonds": {"I to 1 Si": 8, "I to 2 Pt and 1 Si": 1}, "it_rebuilds_the_face": "It moves atoms of the slab by up to about 0.9 Å."}, "known_errors": ["Against 9 binding energies of H, O and small molecules on Ru, Rh and Ir, derived from measurements, the mean absolute error was 0.33 eV (29% of the mean size) in rev-vdW-DF2, 0.49 (43%) in r²SCAN+rVV10, 0.33 (29%) in optB88-vdW and 0.29 (25%) in RPBE. In rev-vdW-DF2, all of them were too strong. RPBE's error is mostly that of NH₃ and two alkanes, which it binds too weakly or not at all. In rev-vdW-DF2, 7 differences between them of over 0.2 eV (0.61 on average) were 25% off, and 100% had the right sign. So rev-vdW-DF2 missed our pass mark (0.2 eV and 25%, with differences under 50% off and 85% right in sign). Trends between faces are barely tested. No measured case had a halogen, a precursor or a large ligand, or was on Mo or a compound.", "In all 26 whole reactions that were checked against tabulated enthalpies (of metal halides, carbonyls and RuO₄), all four methods put the way from the gaseous precursor to the film too far uphill, by a mean 1.6 to 1.9 eV a molecule (47% to 57% of the mean size). Their spread doesn't show this error, and how it's shared among the steps is unknown.", "That check is of clean faces. Among spectators only two values were checked, water's binding among O on Ru and CO's barrier to burning among O on Rh (with 0.44 of a layer, against the measured 0.5), and the mean absolute error was 0.18 eV (20% of the mean size) in rev-vdW-DF2, 0.33 (37%) in r²SCAN+rVV10, 0.18 (21%) in optB88-vdW and 0.27 (30%) in RPBE. These are too few for a pass.", "A lower arrangement may exist. A fragment that is no step's reactant has seldom had such a start.", "Of 161 random states and tops on covered faces, a search twice as long from another seed found one lower by over 0.1 eV for 29 (18%), by 1.12 eV at most, and only a higher one for 25. It found one for 1 of the 2 that had none.", "In 14 random cases with no spin in the narrower cells, VASP's r²SCAN+rVV10 gave the saddles' heights over their two ends within 0.008 eV of this program's on average (1.0% of their mean size), and 0.04 eV at worst."], "search": "The learned potential PET-MAD relaxed 112 starts, and then 64 changes to the lowest. The starts brought the free molecule down onto the layer or into a hole in it, or took its poses from the clean face, so a lower form may lie behind a barrier. Some were set aside, as it broke up (3 starts). Another learned potential relaxed the lowest again. DFT relaxed 5 of the proposed structures.", "reaction": "Pt(CH3)2(CO)2(g) → Pt(CH3)2(CO)2*", "its_energy_eV": {"covered": {"rev-vdW-DF2": -0.43, "r²SCAN+rVV10": -0.53, "optB88-vdW": -0.59, "RPBE": 0.28, "range": "0.87 eV, 190% of their mean size (0.16 eV without RPBE)", "signs": "differ, but only by RPBE's"}, "clean": {"rev-vdW-DF2": -1.35, "r²SCAN+rVV10": -1.64, "optB88-vdW": -1.43, "RPBE": -0.2}}, "rise_from_the_clean_face_eV": {"rev-vdW-DF2": 0.92, "r²SCAN+rVV10": 1.11, "optB88-vdW": 0.84, "RPBE": 0.48, "range": "0.63 eV, 75% of their mean size (0.27 eV without RPBE)", "signs": "agree"}, "entrance": {"about": "A rough estimate of what it costs to get through the layer. PET-MAD pressed the molecule through the layer onto the slab and lifted it off in several ways, and DFT relaxed only the highest point of the lowest one or two, with the height of its centre held and springs that keep its bonds from stretching far, which can raise it. A point whose layer then moved by over 0.8 Å is passed over, so the easiest way in may be lower. It lay 3.8 Å from the slab. That is no saddle, it includes any rearranging of the layer, and the factor has no entropy. The layer moved by up to 0.3 Å in that relaxation, so a point further in may lie higher.", "above_the_free_molecule_eV": {"rev-vdW-DF2": 0.92, "r²SCAN+rVV10": 0.99, "optB88-vdW": 0.77, "RPBE": 2.2, "range": "1.43 eV, 117% of their mean size (0.22 eV without RPBE)", "signs": "agree"}, "°C": [200, 300, 400], "log10_Boltzmann_factor": {"rev-vdW-DF2": [-9.8, -8.1, -6.9], "r²SCAN+rVV10": [-10.6, -8.7, -7.4], "optB88-vdW": [-8.2, -6.8, -5.7], "RPBE": [-23.5, -19.4, -16.5], "range": [15.3, 12.6, 10.8], "range_without_RPBE": [2.4, 1.9, 1.7]}}, "in_rev-vdW-DF2": {"bonded": "it lies clear of the slab", "bonded_on_the_clean_face": "Pt to 1 Si; C to 1 Si", "bonds_to_the_slab_Å": "none, and the nearest contact is 4.64 Å", "own_bonds_Å": {"Pt1–C2": 2.1, "Pt1–C6": 2.1, "Pt1–C10": 1.93, "C10–O11": 1.15, "Pt1–C12": 1.93, "C12–O13": 1.15}, "bader_charge_e": -0.04, "bader_charges_e": {"Pt1": 0.48, "C2": -0.18, "C6": -0.19, "C10": 1.03, "O11": -1.1, "C12": 1.04, "O13": -1.1}, "work_function_eV": {"the_layer_alone": 4.97, "with_it": 5.0}, "wavenumbers_cm-1": "20 22 27 41 49 54 74 76 98 104 113 175 281 401 412 423 456 465 477 529 550 753 791 839 853 1202 1220 1404 1411 1420 1424 2027 2075 2934 2939 3001 3019 3031 3045", "to_the_nearest_spectators_Å": ["H8–I(l) 3.30", "H3–I(l) 3.31", "C10–I(l) 3.76"], "structure_Å": "Pt1 0.00 0.00 4.89; C2 2.02 0.49 5.17; H3 2.60 0.04 4.35; H4 2.35 0.04 6.12; H5 2.23 1.57 5.20; C6 0.66 -1.98 5.10; H7 1.74 -2.02 5.25; H8 0.40 -2.57 4.21; H9 0.17 -2.45 5.97; C10 -1.79 -0.73 4.77; O11 -2.82 -1.22 4.79; C12 -0.35 1.90 4.79; O13 -0.48 3.03 4.78; I(l) -1.74 -3.54 1.89; I(l) 3.35 -2.22 2.05; I(l) -2.87 1.54 1.97"}, "notes": ["Pt(CH3)2(CO)2* is bound differently on the clean face (Pt to 1 Si; C to 1 Si), so the two faces' values are of unlike states."], "doubts": ["Some of these results are doubtful; see the notes after them."], "notes_on_the_results": {"doubts": ["Pt(CH3)2(CO)2*, with the layer, moves an atom of the slab by about 0.85 Å, so it doesn't simply lie on the face as that was cut.", "On PET-MAD 23 of 112 starts of Pt(CH3)2(CO)2* on the clean face broke up, so it may split as it lands. Its state is only the lowest that stayed whole."]}, "run_times": ["a search for a fragment's layers with the learned potential PET-MAD (116 atoms): 3,617 s on 16 vCPUs (AMD EPYC).", "anneals by molecular dynamics, and relaxations with a learned potential, and not DFT (105 atoms): 71 s on one shared H100.", "relaxations with a learned potential, and not DFT, 2 runs (105 to 118 atoms): 1 to 2 s each on one shared H100.", "rev-vdW-DF2 relaxation of a slab in our DFT code, 10 runs (105 to 118 atoms): 97 to 820 s each on 16 vCPUs (AMD EPYC, Intel Xeon).", "rev-vdW-DF2 single point on a slab in our DFT code, with a search for lower electronic states, 5 runs (105 to 118 atoms): 48 to 1,350 s each on 16 vCPUs (AMD EPYC, Intel Xeon).", "a search for a fragment's poses with the learned potential PET-MAD (109 atoms): 2,418 s on 16 vCPUs (Intel Xeon).", "a search for a fragment's poses among spectators with the learned potential PET-MAD (118 atoms): 1,915 s on 16 vCPUs (AMD EPYC).", "r²SCAN+rVV10 single point on a slab in our DFT code, with a search for lower electronic states, 3 runs (105 to 118 atoms): 158 to 469 s each on 16 vCPUs (AMD EPYC, Intel Xeon).", "optB88-vdW single point on a slab in our DFT code, with a search for lower electronic states, 3 runs (105 to 118 atoms): 52 to 105 s each on 16 vCPUs (AMD EPYC, Intel Xeon).", "RPBE single point on a slab in our DFT code, with a search for lower electronic states, 3 runs (105 to 118 atoms): 36 to 61 s each on 16 vCPUs (AMD EPYC, Intel Xeon).", "rev-vdW-DF2 force constants of an adsorbate by finite differences in our DFT code, 3 runs (118 atoms): 808 to 1,067 s each on 16 vCPUs (AMD EPYC, Intel Xeon).", "rev-vdW-DF2 relaxation with a molecule's height held in our DFT code, with the learned potential PET-MAD choosing the steps, 2 runs (118 atoms): 418 to 454 s each on 16 vCPUs (AMD EPYC, Intel Xeon)."]}